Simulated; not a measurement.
{"formula": "GaAlS3", "space_group": "Pnma", "property": "spin–orbit splittings at the band edges", "method": {"name": "r²SCAN with spin–orbit coupling", "program": "dft", "known_error": "In our tests on 11 semiconductors with no atom heavier than tellurium, r²SCAN's split-off energies were typically 5% under the measured ones (in Carrier and Wei, arXiv:cond-mat/0403409), while its gaps are usually too narrow, and its spin splittings have had only one test against measurement (Sakano et al., arXiv:1205.3005)."}, "notes": ["The bands, and so the gap, were made self-consistent with spin–orbit coupling, with no atom moved.", "The crystal has an inversion, which with time reversal keeps every level twofold, so no band's spins are split.", "Coordinates of k are in the reciprocal axes of the conventional cell.", "The remaining notes are on the crystal's structure and ground state.", "The gap in r²SCAN is typically 20 to 30% too narrow, by our tests."], "values": {"r²SCAN_gap_without_the_coupling_eV": 3.22, "r²SCAN_gap_with_the_coupling_eV": 3.22, "valence_top_at": "near k = (0.06, 0.08, 0.03)", "conduction_bottom_at": "Γ", "valence_spin_splitting_meV": 0, "valence_spin_splitting_coefficient_α_eV_Å": 0, "conduction_spin_splitting_meV": 0, "conduction_spin_splitting_coefficient_α_eV_Å": 0}, "structure": {"cell": {"a": 9.839, "b": 3.57, "c": 11.886}, "sites": [["Ga", "4c", 0.2359, 0.25, 0.2035], ["Al", "4c", 0.3972, 0.25, 0.8901], ["S", "4c", 0.2631, 0.25, 0.3938], ["S", "4c", 0.4056, 0.25, 0.6837], ["S", "4c", 0.427, 0.25, 0.0961]], "relaxed_in": "r²SCAN", "starting_structure": "a guess, made by putting other elements into another crystal's structure, and relaxing or resizing it with learned potentials"}, "ground_state": {"method": "r²SCAN", "program": "dft", "energy_above_hull_meV_per_atom": 0, "magnetic_order": "none"}, "notes_on_the_results": {"notes": ["Without the coupling, neither edge is a threefold level that lies clear of the other bands, so no split-off energy is given."]}, "run_times": {"this_property": ["r²SCAN+SOC single point with band energies (20 atoms, 24 k-points, with a search for the band edges over many further k-points): 24 s on 16 vCPUs (AMD EPYC)."]}}